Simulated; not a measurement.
{"formula": "Ba4YCuW2O12", "space_group": "P4/mmm", "property": "dielectric response", "method": {"name": "r²SCAN perturbation theory, at 0 K", "program": "dft", "known_error": "In our tests against measurements, in r²SCAN, electronic permittivities over 5, in transition metals' compounds, were typically 16% too high (12 crystals)."}, "notes": ["Our six compounds of Cu had electronic permittivities 15 to 38% too high.", "The indices and the reflectance, at normal incidence, hold well below the gap and above the vibrations, and the polarisability is by Clausius and Mossotti's relation. A single permittivity is a mean over directions, and the single index and the reflectance follow from the mean electronic permittivity. The principal indices are listed lowest first, and the birefringence is their spread.", "Tensors have x along a and y in the plane of a and b, and a Born tensor is that of the atom at its site's listed position, with a row for each direction of the field. An element's sites are numbered in the structure's order.", "The listed frequencies are harmonic, at Γ and transverse, with each degenerate set given once, and a negative one is imaginary. Stability away from Γ wasn't calculated.", "The values leave out spin–orbit coupling.", "The remaining notes are on the crystal's structure and ground state.", "r²SCAN binds monovalent Cu in oxides too weakly against divalent Cu and the metal, by about 0.1 eV for each Cu atom in our test against measurement. So it makes Cu₂O unstable against CuO and Cu, though the real one is stable.", "r²SCAN puts Cu's and Ag's filled d levels too high, so such a compound's gap is typically 0.8 to 1.5 eV too narrow, and can close."], "caution": "Some of these results are doubtful; see the notes after them.", "structure": {"cell": {"a": 5.876, "c": 8.365}, "sites": [["Ba", "4i", 0, 0.5, 0.2659], ["Y", "1a", 0, 0, 0], ["Cu", "1d", 0.5, 0.5, 0.5], ["W", "1b", 0, 0, 0.5], ["W", "1c", 0.5, 0.5, 0], ["O", "2g", 0, 0, 0.2661], ["O", "2h", 0.5, 0.5, 0.2272], ["O", "4j", 0.2666, 0.2666, 0], ["O", "4k", 0.2304, 0.2304, 0.5]], "relaxed_in": "r²SCAN", "starting_structure": "a calculated one from the Materials Project"}, "values": {"static_permittivity": null, "electronic_permittivity": 5.24, "ionic_permittivity": null, "refractive_index": 2.29, "principal_refractive_indices": [2.287, 2.287, 2.291], "birefringence": 0.004, "reflectance_below_the_gap": 0.154, "electronic_polarisability_Å3_per_formula_unit": 40.4, "static_permittivity_tensor": null, "electronic_permittivity_tensor": [[5.23, 0, 0], [0, 5.23, 0], [0, 0, 5.25]], "born_charges_e": [{"site": "Ba", "mean": 2.81, "tensor": [[2.72, 0, 0], [0, 2.91, 0], [0, 0, 2.81]]}, {"site": "Y", "mean": 5.01, "tensor": [[5.06, 0, 0], [0, 5.06, 0], [0, 0, 4.91]]}, {"site": "Cu", "mean": 1.02, "tensor": [[0.97, 0, 0], [0, 0.97, 0], [0, 0, 1.12]]}, {"site": "W1", "mean": 7.57, "tensor": [[7.66, 0, 0], [0, 7.66, 0], [0, 0, 7.4]]}, {"site": "W2", "mean": 7.66, "tensor": [[7.67, 0, 0], [0, 7.67, 0], [0, 0, 7.65]]}, {"site": "O1", "mean": -2.82, "tensor": [[-1.89, 0, 0], [0, -1.89, 0], [0, 0, -4.67]]}, {"site": "O2", "mean": -2.58, "tensor": [[-1.85, 0, 0], [0, -1.85, 0], [0, 0, -4.02]]}, {"site": "O3", "mean": -2.83, "tensor": [[-3.36, -1.56, 0], [-1.56, -3.36, 0], [0, 0, -1.78]]}, {"site": "O4", "mean": -2.6, "tensor": [[-2.92, -0.96, 0], [-0.96, -2.92, 0], [0, 0, -1.96]]}], "infrared_active_frequencies_cm-1": [-85, -53, 76, 91, 91, 120, 124, 164, 194, 205, 225, 271, 277, 332, 403, 561, 566, 573, 579], "permittivity_that_each_adds": null, "other_optical_frequencies_cm-1": [-69, -24, 71, 79, 105, 108, 109, 136, 155, 186, 241, 377, 403, 407, 447, 550, 579, 595, 697, 779, 845], "highest_polar_longitudinal_frequency_cm-1": 696}, "ground_state": {"method": "r²SCAN", "program": "dft", "energy_above_hull_meV_per_atom": 39, "magnetic_order": "none"}, "notes_on_the_results": {"notes": ["The least direct gap is only 0.41 eV in r²SCAN, whose gaps are usually too narrow, so the electronic permittivity and the figures that grow with it may be too large. In our tests r²SCAN's ε∞ was 7% above measurement in GaAs, but 29% in Cu₂O, whose band edge has d states.", "The static permittivity is too unsure to count as a result. A vibration at Γ is imaginary, at 85i cm⁻¹, so in r²SCAN the crystal would distort, unless zero-point motion or heat holds it. The ions' response holds only at a minimum. Moving the atoms along the vibration at 85i cm⁻¹ would lower the space group to P4mm. From the electrons and the real vibrations alone, the static permittivity would be 30.7 in the plane of a and b and 32.4 along c, with a mean of 31.3. That leaves out a polar vibration that came out imaginary or at zero, so a real crystal's value may be far higher for a field along that vibration's dipole.", "The lowest optical vibration's kinetic energy is 78% Cu and 17% O, and the highest one's 100% O.", "With so narrow a gap the electronic permittivity can be far off.", "The structure's symmetry forbids piezoelectricity."]}, "run_times": {"this_property": ["r²SCAN DFPT Γ-point phonons, permittivity and Born charges with their ground state (20 atoms, 150 k-points, further k-points of its own for the field's response): 1.9 min on 16 vCPUs (AMD EPYC)."]}}